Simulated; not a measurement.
{"formula": "Sr5Sn2As6", "space_group": "Pbam", "property": "vacancy", "of": {"defect": "Sr vacancy", "site": ["Sr", "2a", 0, 0, 0], "charge": 0}, "method": {"name": "r²SCAN+rVV10 supercell, relaxed in a fixed cell", "program": "dft", "known_error": "In 25 pure metals the vacancy's energy was 0.3 eV from the measured one on average and up to 1.1 eV off, and five vacancies other than O's in compounds with a gap were 0.2 to 1.1 eV too low; no alloy or metallic compound was checked, and of magnetic compounds only two oxides, whose O vacancies were 0.3 and 0.9 eV too high."}, "notes": ["It is in a supercell of 78 atoms that repeats every 12.5 Å.", "In the compound the chemical potential of Sr is at most its element's, and wherever it is lower, the vacancy costs less by as much.", "This functional tends to spread holes that may really be localised, with a distortion and a deep level, and no starting structure was made to localise a single one.", "Only the neutral defect was calculated, though in a crystal with a gap a charged one may cost less.", "An element's sites are numbered in the order in which the structure lists them.", "The values leave out spin–orbit coupling."], "caution": "Some of these results are doubtful; see the notes after them.", "values": {"formation_energy_with_its_atom_put_in_its_element_eV": 4.45, "the_same_with_no_atom_moved_eV": 4.95, "element_as": "fcc Sr (space group Fm-3m, ferromagnetic in r²SCAN+rVV10, unlike the real metal; the moments lower that metal by about 8 meV per Sr atom)", "change_of_net_moment_muB": 0.0}, "structure": {"cell": {"a": 12.466, "b": 14.123, "c": 4.248}, "sites": [["Sr", "2a", 0, 0, 0], ["Sr", "4g", 0.1213, 0.2417, 0], ["Sr", "4g", 0.1293, 0.5681, 0], ["Sn", "4h", 0.2143, 0.8955, 0.5], ["As", "4g", 0.1315, 0.8039, 0], ["As", "4h", 0.0768, 0.397, 0.5], ["As", "4h", 0.1702, 0.0774, 0.5]], "relaxed_in": "r²SCAN+rVV10", "starting_structure": "a measured one from the Crystallography Open Database"}, "ground_state": {"method": "r²SCAN+rVV10", "program": "dft", "energy_above_hull_meV_per_atom": 0, "magnetic_order": "none"}, "notes_on_the_results": {"notes": ["Of the sites that DFT relaxed, the cheapest is Sr1.", "Relaxing moves the nearest atoms: 6 As by 0.12 Å outwards on average; 4 Sn by 0.04 Å inwards; 2 Sr by 0.32 Å inwards.", "The crystal's gap in r²SCAN+rVV10 is 0.39 eV, and the vacancy leaves 2.0 holes in the valence band or near it. Electrons or holes crowd the band of so small a cell, and an estimate of that, 0.13 eV, has been taken off the energy. Even so, the vacancy's energy can lie 0.5 eV from a lone one's.", "A learned potential (PET-OMat) gave DFT its first guesses, and found no other low minimum by pushing the atoms around this vacancy. From the undistorted crystal, DFT reached the same energy. 12 further starting structures for DFT had a new bond between two of the vacancy's anions. Those gave no clearly lower form. Also relaxed: Sr2 from its first guess, 0.02 eV higher (its largest move is Sr's 0.22 Å); Sr3 from its first guess, 0.09 eV higher (its largest move is Sr's 0.32 Å); Sr2 from a pushed guess, 0.12 eV higher (its largest move is As's 1.08 Å and its shortest new contact is As–As at 2.52 Å); Sr2 from a starting structure with bonded anions, 0.53 eV higher; Sr1 from a starting structure with bonded anions, 0.73 eV higher; Sr3 from a starting structure with bonded anions, 0.81 eV higher; Sr1 from a starting structure with bonded anions, 0.97 eV higher; Sr1 from a starting structure with bonded anions, 1.05 eV higher.", "The remaining notes are on the crystal's structure and ground state.", "In r²SCAN+rVV10, a gap as narrow as this crystal's is often half the real one, or less."]}, "run_times": {"this_property": ["The learned potential PET-OMat, relaxations of a supercell with a vacancy (77 atoms, 3 defect positions): 64 s on 16 vCPUs (Intel Xeon).", "r²SCAN+rVV10 relaxation in a fixed cell, 19 runs (4 k-points): from 31 s (77 atoms, 4 steps) to 3.6 min (77 atoms, 10 steps) on 16 vCPUs (Intel Xeon), summing to 31 min.", "r²SCAN+rVV10 single point, 43 runs (77 atoms): from 29 s (4 k-points) to 5.1 min (4 k-points, spin-polarised) on 16 vCPUs (Intel Xeon), summing to 77 min.", "r²SCAN+rVV10 single point (26 atoms, 12 k-points): 41 s on 4 vCPUs (Intel Xeon).", "Together these used 29 vCPU-hours.", "Its runs, timed or not, include those on the perfect crystal, but not any shared ones behind its element's energy."]}}